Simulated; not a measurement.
{"series": "A free film of wurtzite (P6₃mc) AlN with (0001) faces, 4 layers of cations thick, in a 2×2 cell, at its crystal's own lattice", "what_changes": "what cancels the polarisation's bound charge", "about": "These values are gathered from the members' own records, and the series may have further members that aren't given here. A pair of members is compared in the methods that have both. The methods disagree on it if two put it in opposite orders, each by more than any stated margin, and it's otherwise too close to tell if one is within that margin. Signs are counted likewise. A percentage is null where the mean size is within the margin. Agreement between methods doesn't show that they're right.", "quantities": [{"quantity": "the film's gap, in eV", "methods_and_checks": [{"for": ["1 × (N³⁻ added on the polarisation's positive face and N³⁻ taken off on its negative one)"], "about": "Single points, in VASP unless another code is named, on r²SCAN+rVV10 structures that the learned potential PET-MAD searched, at 0 K with static nuclei. One-shot HSE06 is HSE06's energy and levels on r²SCAN+rVV10's orbitals, without self-consistency. The crystals' ionisation energies in HSE06, one-shot or self-consistent, against 9 from photoemission on oxides and GaN: 7% off on average (our mark is 10%), and 3 are too large in size; the changes between them are 71% off (mark 50%), and 24 of 27 go the right way. This missed our marks. A search with twice the effort, from another seed, found a lower form, by over 0.02 J/m², in 3 of 34 films with an ending or moved ions that keep their phase. The largest gain was 0.09 J/m², or 8% of their mean surface energy. The records give the forms so found, but a film with no such start may have missed as much. One-shot gaps are wider than self-consistent ones by 10% in TiO2, 32% in CeO2, and within 5% of them in our other compounds that had both."}, {"for": ["3 × (F⁻ added on the polarisation's positive face and H⁺ added on its negative one)", "3 × (OH⁻ added on the polarisation's positive face and H⁺ added on its negative one)"], "about": "Single points, in VASP unless another code is named, on r²SCAN+rVV10 structures that the learned potential PET-MAD searched, at 0 K with static nuclei. One-shot HSE06 is HSE06's energy and levels on r²SCAN+rVV10's orbitals, without self-consistency. The crystals' ionisation energies in HSE06, one-shot or self-consistent, against 9 from photoemission on oxides and GaN: 7% off on average (our mark is 10%), and 3 are too large in size; the changes between them are 71% off (mark 50%), and 24 of 27 go the right way. This missed our marks. A search with twice the effort, from another seed, found a lower form, by over 0.02 J/m², in 3 of 34 films with an ending or moved ions that keep their phase. The largest gain was 0.09 J/m², or 8% of their mean surface energy. The records give the forms so found, but a film with no such start may have missed as much. With hydrogen on the faces, the levels depend on which of several nearly tied arrangements is lowest. In 33 of our first 94 watered films with several forms, those within 0.1 eV of each other differed by over 0.5 eV in the vacuum's step, and by up to 1.9 eV, or 30% of an ionisation energy. One-shot gaps are wider than self-consistent ones by 10% in TiO2, 32% in CeO2, and within 5% of them in our other compounds that had both."}], "members": [{"member": "1 × (N³⁻ added on the polarisation's positive face and N³⁻ taken off on its negative one)", "note": "The gap of the film is closed in r²SCAN+rVV10, so electrons may have moved between its faces or into empty states. Its k-mesh is then too coarse, so its energies and the vacuum's step are unsure, and no band edge is given. Its polar shift is only rough, and can be off by up to 40% of the crystal's. It's taken from its middle cations' bonded anions alone, as the film is too thin or too rearranged for their whole cages."}, {"member": "3 × (F⁻ added on the polarisation's positive face and H⁺ added on its negative one)", "r²SCAN+rVV10": 3.57, "one-shot HSE06": 4.13, "HSE06": 4.05}, {"member": "3 × (OH⁻ added on the polarisation's positive face and H⁺ added on its negative one)", "r²SCAN+rVV10": 2.8, "one-shot HSE06": 3.41, "HSE06": 3.35}], "agreement": {"margin": 0.05, "all methods": {"on_each_member's_sign": {"agree": 2, "disagree": 0}, "on_each_pair's_order": {"agree": 1, "disagree": 0}}, "one-shot HSE06 against r²SCAN+rVV10": {"on_each_member's_sign": {"agree": 2, "disagree": 0}, "on_each_pair's_order": {"agree": 1, "disagree": 0}, "mean_difference": 0.585, "mean_absolute_difference_as_percent_of_the_mean_size": 18.4, "mean_absolute_difference_in_changes_between_members_as_percent_of_their_mean_size": 6.5}, "HSE06 against r²SCAN+rVV10": {"on_each_member's_sign": {"agree": 2, "disagree": 0}, "on_each_pair's_order": {"agree": 1, "disagree": 0}, "mean_difference": 0.515, "mean_absolute_difference_as_percent_of_the_mean_size": 16.2, "mean_absolute_difference_in_changes_between_members_as_percent_of_their_mean_size": 9.1}}}, {"quantity": "the crystal's ionisation energy through the film's faces, as their mean, in eV", "methods_and_checks": [{"for": ["1 × (N³⁻ added on the polarisation's positive face and N³⁻ taken off on its negative one)"], "about": "Single points, in VASP unless another code is named, on r²SCAN+rVV10 structures that the learned potential PET-MAD searched, at 0 K with static nuclei. One-shot HSE06 is HSE06's energy and levels on r²SCAN+rVV10's orbitals, without self-consistency. The crystals' ionisation energies in HSE06, one-shot or self-consistent, against 9 from photoemission on oxides and GaN: 7% off on average (our mark is 10%), and 3 are too large in size; the changes between them are 71% off (mark 50%), and 24 of 27 go the right way. This missed our marks. A search with twice the effort, from another seed, found a lower form, by over 0.02 J/m², in 3 of 34 films with an ending or moved ions that keep their phase. The largest gain was 0.09 J/m², or 8% of their mean surface energy. The records give the forms so found, but a film with no such start may have missed as much. One-shot gaps are wider than self-consistent ones by 10% in TiO2, 32% in CeO2, and within 5% of them in our other compounds that had both."}, {"for": ["3 × (F⁻ added on the polarisation's positive face and H⁺ added on its negative one)", "3 × (OH⁻ added on the polarisation's positive face and H⁺ added on its negative one)"], "about": "Single points, in VASP unless another code is named, on r²SCAN+rVV10 structures that the learned potential PET-MAD searched, at 0 K with static nuclei. One-shot HSE06 is HSE06's energy and levels on r²SCAN+rVV10's orbitals, without self-consistency. The crystals' ionisation energies in HSE06, one-shot or self-consistent, against 9 from photoemission on oxides and GaN: 7% off on average (our mark is 10%), and 3 are too large in size; the changes between them are 71% off (mark 50%), and 24 of 27 go the right way. This missed our marks. A search with twice the effort, from another seed, found a lower form, by over 0.02 J/m², in 3 of 34 films with an ending or moved ions that keep their phase. The largest gain was 0.09 J/m², or 8% of their mean surface energy. The records give the forms so found, but a film with no such start may have missed as much. With hydrogen on the faces, the levels depend on which of several nearly tied arrangements is lowest. In 33 of our first 94 watered films with several forms, those within 0.1 eV of each other differed by over 0.5 eV in the vacuum's step, and by up to 1.9 eV, or 30% of an ionisation energy. One-shot gaps are wider than self-consistent ones by 10% in TiO2, 32% in CeO2, and within 5% of them in our other compounds that had both."}], "members": [{"member": "1 × (N³⁻ added on the polarisation's positive face and N³⁻ taken off on its negative one)", "note": "The gap of the film is closed in r²SCAN+rVV10, so electrons may have moved between its faces or into empty states. Its k-mesh is then too coarse, so its energies and the vacuum's step are unsure, and no band edge is given. Its polar shift is only rough, and can be off by up to 40% of the crystal's. It's taken from its middle cations' bonded anions alone, as the film is too thin or too rearranged for their whole cages."}, {"member": "3 × (F⁻ added on the polarisation's positive face and H⁺ added on its negative one)", "r²SCAN+rVV10": 6.94, "one-shot HSE06": 7.5, "HSE06": 7.48}, {"member": "3 × (OH⁻ added on the polarisation's positive face and H⁺ added on its negative one)", "r²SCAN+rVV10": 5.12, "one-shot HSE06": 5.68, "HSE06": 5.58}], "agreement": {"margin": 0.05, "all methods": {"on_each_member's_sign": {"agree": 2, "disagree": 0}, "on_each_pair's_order": {"agree": 1, "disagree": 0}}, "one-shot HSE06 against r²SCAN+rVV10": {"on_each_member's_sign": {"agree": 2, "disagree": 0}, "on_each_pair's_order": {"agree": 1, "disagree": 0}, "mean_difference": 0.56, "mean_absolute_difference_as_percent_of_the_mean_size": 9.3, "mean_absolute_difference_in_changes_between_members_as_percent_of_their_mean_size": 0.0}, "HSE06 against r²SCAN+rVV10": {"on_each_member's_sign": {"agree": 2, "disagree": 0}, "on_each_pair's_order": {"agree": 1, "disagree": 0}, "mean_difference": 0.5, "mean_absolute_difference_as_percent_of_the_mean_size": 8.3, "mean_absolute_difference_in_changes_between_members_as_percent_of_their_mean_size": 4.4}}}, {"quantity": "the mean surface stress, in N/m", "methods_and_checks": ["Single points, in VASP unless another code is named, on r²SCAN+rVV10 structures that the learned potential PET-MAD searched, at 0 K with static nuclei. One-shot HSE06 is HSE06's energy and levels on r²SCAN+rVV10's orbitals, without self-consistency. It hasn't been checked against measurements. A search with twice the effort, from another seed, found a lower form, by over 0.02 J/m², in 3 of 34 films with an ending or moved ions that keep their phase. The largest gain was 0.09 J/m², or 8% of their mean surface energy. The records give the forms so found, but a film with no such start may have missed as much."], "members": [{"member": "1 × (N³⁻ added on the polarisation's positive face and N³⁻ taken off on its negative one)", "note": "The gap of the film is closed in r²SCAN+rVV10, so electrons may have moved between its faces or into empty states. Its k-mesh is then too coarse, so its energies and the vacuum's step are unsure, and no band edge is given. Its polar shift is only rough, and can be off by up to 40% of the crystal's. It's taken from its middle cations' bonded anions alone, as the film is too thin or too rearranged for their whole cages.", "r²SCAN+rVV10": -0.69}, {"member": "3 × (F⁻ added on the polarisation's positive face and H⁺ added on its negative one)", "r²SCAN+rVV10": 0.86}, {"member": "3 × (OH⁻ added on the polarisation's positive face and H⁺ added on its negative one)", "r²SCAN+rVV10": 2.85}]}, {"quantity": "the vacuum's level beside the polarisation's negative face, over that beside its positive one, in eV", "methods_and_checks": [{"for": ["1 × (N³⁻ added on the polarisation's positive face and N³⁻ taken off on its negative one)"], "about": "Single points, in VASP unless another code is named, on r²SCAN+rVV10 structures that the learned potential PET-MAD searched, at 0 K with static nuclei. One-shot HSE06 is HSE06's energy and levels on r²SCAN+rVV10's orbitals, without self-consistency. It hasn't been checked against measurements. A search with twice the effort, from another seed, found a lower form, by over 0.02 J/m², in 3 of 34 films with an ending or moved ions that keep their phase. The largest gain was 0.09 J/m², or 8% of their mean surface energy. The records give the forms so found, but a film with no such start may have missed as much."}, {"for": ["3 × (F⁻ added on the polarisation's positive face and H⁺ added on its negative one)", "3 × (OH⁻ added on the polarisation's positive face and H⁺ added on its negative one)"], "about": "Single points, in VASP unless another code is named, on r²SCAN+rVV10 structures that the learned potential PET-MAD searched, at 0 K with static nuclei. One-shot HSE06 is HSE06's energy and levels on r²SCAN+rVV10's orbitals, without self-consistency. It hasn't been checked against measurements. A search with twice the effort, from another seed, found a lower form, by over 0.02 J/m², in 3 of 34 films with an ending or moved ions that keep their phase. The largest gain was 0.09 J/m², or 8% of their mean surface energy. The records give the forms so found, but a film with no such start may have missed as much. With hydrogen on the faces, the levels depend on which of several nearly tied arrangements is lowest. In 33 of our first 94 watered films with several forms, those within 0.1 eV of each other differed by over 0.5 eV in the vacuum's step, and by up to 1.9 eV, or 30% of an ionisation energy."}], "members": [{"member": "1 × (N³⁻ added on the polarisation's positive face and N³⁻ taken off on its negative one)", "note": "The gap of the film is closed in r²SCAN+rVV10, so electrons may have moved between its faces or into empty states. Its k-mesh is then too coarse, so its energies and the vacuum's step are unsure, and no band edge is given. Its polar shift is only rough, and can be off by up to 40% of the crystal's. It's taken from its middle cations' bonded anions alone, as the film is too thin or too rearranged for their whole cages.", "r²SCAN+rVV10": 0.03, "r²SCAN": 0.03, "PBEsol": 0.07, "LDA": 0.08}, {"member": "3 × (F⁻ added on the polarisation's positive face and H⁺ added on its negative one)", "r²SCAN+rVV10": -4.86, "r²SCAN": -4.88, "PBEsol": -4.77, "LDA": -4.83}, {"member": "3 × (OH⁻ added on the polarisation's positive face and H⁺ added on its negative one)", "r²SCAN+rVV10": -1.23, "r²SCAN": -1.24, "PBEsol": -1.17, "LDA": -1.15}], "agreement": {"margin": 0.05, "all methods": {"on_each_member's_sign": {"agree": 2, "disagree": 0, "too_close_to_tell": 1}, "on_each_pair's_order": {"agree": 3, "disagree": 0}}, "r²SCAN against r²SCAN+rVV10": {"on_each_member's_sign": {"agree": 2, "disagree": 0, "too_close_to_tell": 1}, "on_each_pair's_order": {"agree": 3, "disagree": 0}, "mean_difference": -0.01, "mean_absolute_difference_as_percent_of_the_mean_size": 0.5, "mean_absolute_difference_in_changes_between_members_as_percent_of_their_mean_size": 0.4}, "PBEsol against r²SCAN+rVV10": {"on_each_member's_sign": {"agree": 2, "disagree": 0, "too_close_to_tell": 1}, "on_each_pair's_order": {"agree": 3, "disagree": 0}, "mean_difference": 0.0633, "mean_absolute_difference_as_percent_of_the_mean_size": 3.1, "mean_absolute_difference_in_changes_between_members_as_percent_of_their_mean_size": 1.0}, "LDA against r²SCAN+rVV10": {"on_each_member's_sign": {"agree": 2, "disagree": 0, "too_close_to_tell": 1}, "on_each_pair's_order": {"agree": 3, "disagree": 0}, "mean_difference": 0.0533, "mean_absolute_difference_as_percent_of_the_mean_size": 2.6, "mean_absolute_difference_in_changes_between_members_as_percent_of_their_mean_size": 1.0}}}, {"quantity": "the polar shift in the film's middle, as a percentage of the crystal's", "methods_and_checks": [{"for": ["1 × (N³⁻ added on the polarisation's positive face and N³⁻ taken off on its negative one)"], "about": "Single points, in VASP unless another code is named, on r²SCAN+rVV10 structures that the learned potential PET-MAD searched, at 0 K with static nuclei. One-shot HSE06 is HSE06's energy and levels on r²SCAN+rVV10's orbitals, without self-consistency. It hasn't been checked against measurements. A search with twice the effort, from another seed, found a lower form, by over 0.02 J/m², in 3 of 34 films with an ending or moved ions that keep their phase. The largest gain was 0.09 J/m², or 8% of their mean surface energy. The records give the forms so found, but a film with no such start may have missed as much."}, {"for": ["3 × (F⁻ added on the polarisation's positive face and H⁺ added on its negative one)", "3 × (OH⁻ added on the polarisation's positive face and H⁺ added on its negative one)"], "about": "Single points, in VASP unless another code is named, on r²SCAN+rVV10 structures that the learned potential PET-MAD searched, at 0 K with static nuclei. One-shot HSE06 is HSE06's energy and levels on r²SCAN+rVV10's orbitals, without self-consistency. It hasn't been checked against measurements. A search with twice the effort, from another seed, found a lower form, by over 0.02 J/m², in 3 of 34 films with an ending or moved ions that keep their phase. The largest gain was 0.09 J/m², or 8% of their mean surface energy. The records give the forms so found, but a film with no such start may have missed as much. With hydrogen on the faces, the levels depend on which of several nearly tied arrangements is lowest. In 33 of our first 94 watered films with several forms, those within 0.1 eV of each other differed by over 0.5 eV in the vacuum's step, and by up to 1.9 eV, or 30% of an ionisation energy."}], "members": [{"member": "1 × (N³⁻ added on the polarisation's positive face and N³⁻ taken off on its negative one)", "note": "The gap of the film is closed in r²SCAN+rVV10, so electrons may have moved between its faces or into empty states. Its k-mesh is then too coarse, so its energies and the vacuum's step are unsure, and no band edge is given. Its polar shift is only rough, and can be off by up to 40% of the crystal's. It's taken from its middle cations' bonded anions alone, as the film is too thin or too rearranged for their whole cages."}, {"member": "3 × (F⁻ added on the polarisation's positive face and H⁺ added on its negative one)", "r²SCAN+rVV10": 104.0}, {"member": "3 × (OH⁻ added on the polarisation's positive face and H⁺ added on its negative one)", "r²SCAN+rVV10": 105.0}]}]}